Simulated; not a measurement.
{"formula": "VPd9Ga2", "space_group": "P4/mmm", "property": "magnetocrystalline anisotropy and orbital moments", "method": {"name": "r²SCAN with spin–orbit coupling, in the projected form, by second variation, summed by tetrahedra", "program": "dft", "known_error": "On 20 ferromagnetic metals in our tests, given their measured structures and orders, it had the measured easy direction for 16 and the anisotropy constant within a factor of two for 10, but another order can reverse its sign. r²SCAN has no unique form for spins that can tilt. On 60 random magnets with small cells, in the DFT code but with smearing, older PAW data and coarser k-meshes, the spin–orbit part in its multicollinear form, which we trust less, differed from the projected form's by a median of 21%, and had the other sign for 6. In the projected form, second variation came within 10% of self-consistent runs for 56 of the 58 of those that had both."}, "notes": ["In the calculated order, spins are opposed in all of the V–V pairs at 3.88 Å and in none at 5.48 Å. The real crystal's pattern can be another.", "The anisotropy is for 0 K, and includes the dipolar energy. We haven't tested the orbital moments against measurements.", "The remaining notes are on the crystal's structure and ground state.", "r²SCAN can give a metal moments that are too large, or that the real one lacks, and can choose the wrong order."], "structure": {"cell": {"a": 3.875, "c": 11.654}, "sites": [["V", "1a", 0, 0, 0], ["Pd", "1c", 0.5, 0.5, 0], ["Pd", "2e", 0, 0.5, 0.5], ["Pd", "2h", 0.5, 0.5, 0.3313], ["Pd", "4i", 0, 0.5, 0.1631], ["Ga", "2g", 0, 0, 0.338]], "relaxed_in": "r²SCAN", "starting_structure": "a calculated one, made by putting other elements into a structure from the Materials Project or the Crystallography Open Database and relaxing it with the learned potential PET-OMat"}, "values": {"anisotropy_constant_MJ_per_m3": 0.043, "anisotropy_energy_meV_per_magnetic_atom": 0.047, "easy_axis": "c", "direction_is_clear_of_the_k_point_error": true, "orbital_moments_μB": {"spins along c": {"V": 0.014}, "spins along a": {"V": 0.012}}}, "ground_state": {"method": "r²SCAN", "program": "dft", "energy_above_hull_meV_per_atom": 18, "magnetic_order": "antiferromagnetic"}, "notes_on_the_results": {"notes": ["Spin–orbit coupling is added to the collinear state by second variation. In r²SCAN the spin moments within atomic spheres are V ±1.38 μB.", "The easy axis is c. Spins at right angles to it, along a, cost 0.047 meV per magnetic atom more, so K = 0.043 MJ/m³, to within about 0.009 from the k-points and how they are summed.", "In meV per magnetic atom, the energy along a less that along c is made of +0.0232 from spin–orbit coupling in second variation with smearing, +0.0204 from removing the smearing and +0.0038 from the dipolar fields between the atoms (without a sample's shape). Half the change in each element's spin–orbit energy is V +0.0130, Pd +0.0000, Ga +0.0006. That splits what two elements cause together equally between them, and would add up to the first part if second order were exact. Here the shares add up to +0.0136, which is far from it, so they are at best a rough guide to which element causes the anisotropy.", "Orbital moments are means over a site's atoms, projected on orthogonalised (Löwdin) atomic orbitals, in second variation, and positive where parallel to the atom's spin.", "The dipolar part is summed over the spin density of the run without spin–orbit coupling. It leaves out each atom's field on itself, taking an atom to be all the points that lie nearest to it.", "In its projected form, r²SCAN sees the spin density only along the direction that is being tested, so a tilt of the spins away from that direction has no exchange field.", "The finest k-mesh has 1,024 points. The directions' energies are summed on it by tetrahedra, which have no smearing but converge more slowly with the k-mesh. The density, the spin and orbital moments and the elements' shares have a Gaussian smearing of 0.1 eV. The PAW data and the cutoff, of 429 eV, are the defaults of the DFT code."]}, "run_times": {"this_property": ["r²SCAN single point (24 atoms, 128 k-points, spin-polarised): 48 s on 8 vCPUs (Intel Xeon).", "NumPy and SciPy, dipolar sum over the spin density: 12 s on 8 vCPUs (Intel Xeon).", "r²SCAN single point with force-theorem magnetic anisotropy, continued from the converged state, 2 runs (24 atoms, 128 k-points, spin-polarised): 2.4 min and 7.1 min (1,024-point k-mesh for the non-self-consistent bands) on 8 vCPUs (Intel Xeon).", "Together these used 84 vCPU-minutes."]}}